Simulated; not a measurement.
{"formula": "Tb", "space_group": "P6_3/mmc", "property": "the elastic constants, and the bulk, shear and Young's moduli, in a hybrid", "method": {"name": "small strains in a hybrid, starting from the crystal as relaxed in HSEsol", "program": "dft", "run_in": "HSEsol", "in_general": "The crystal is strained slightly along each independent direction, in the hybrid that relaxed it and its own magnetic order. Each cell's atoms are relaxed on a coarse k-mesh, and r²SCAN's change of stress on a fine one corrects for that, except in a magnetic or correlated insulator, or where a strain nearly closes r²SCAN's gap. The moduli are Hill's means at 0 K. The DFT code relaxes the crystal and each strained cell's atoms, and gives the stresses. Our own scripts combine them and fit the constants.", "caveats": ["Our PAW files hold the 4f electrons of Tb in the core, as those of a trivalent ion, so its 4f moments and levels are left out unless a method treats that shell by name."]}, "caution": "Some of these results are doubtful; see the notes after them.", "values": {"bulk_modulus_in_GPa": null, "shear_modulus_in_GPa": null, "Young's_modulus_in_GPa": null}, "structure": {"cell": {"a": 3.599, "c": 5.735}, "sites": [["Tb", "2c", "1/3", "2/3", 0.25]], "relaxed_in": "HSEsol", "starting_structure": "a measured one from the Crystallography Open Database"}, "notes_on_the_results": {"notes": ["There are no reliable elastic constants in HSEsol. A strained cell lies 2.0 meV per atom higher than it would if its stress were linear in the strain, so the stresses give no reliable elastic constants. That can happen where a strain lets an open shell's orbitals or spins settle into another state, or where the crystal is near an instability.", "A linear fit to the stresses all the same gives, in GPa, C₁₁ = 87.6, C₁₂ = 28.3, C₁₃ = 15.3, C₃₃ = 95.1, C₄₄ = 29.0 (atoms relaxed under strains of about 2%, x along a and y in the plane of a and b). Hill's mean of those gives a bulk modulus of 43.1 GPa and a shear modulus of 31.4 GPa. These numbers may be far off, and don't count as results."]}, "run_times": {"this_calculation": ["r²SCAN relaxation in a fixed cell for the elastic constants, 5 runs (2 atoms, 7,406 k-points, spin-polarised): from 12 s (1 step) to 85 s (3 steps) on 16 vCPUs, summing to 3.6 min.", "HSEsol relaxation in a fixed cell for the elastic constants, 5 runs (2 atoms, 847 k-points, spin-polarised): from 3.4 min (1 step) to 25 min (2 steps) on 16 vCPUs, summing to 43 min.", "r²SCAN single point for the elastic constants, 17 runs (2 atoms, spin-polarised): from 8 s (847 k-points) to 47 s (7,406 k-points) on 4 vCPUs (AMD EPYC), summing to 6.2 min.", "r²SCAN single point for the elastic constants, 2 runs (2 atoms, 7,406 k-points, spin-polarised): 42 to 48 s each on 16 vCPUs (AMD EPYC).", "HSEsol single point for the elastic constants, 2 runs (2 atoms, 1,176 k-points, spin-polarised): 8.5 to 13 min each on 16 vCPUs (Intel Xeon).", "HSEsol single point for the elastic constants, unfinished (2 atoms, 1,176 k-points, spin-polarised): 5.0 h on 16 vCPUs (AMD EPYC).", "Together these used 99 vCPU-hours."]}}